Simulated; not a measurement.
{"formula": "FeCoRhIr", "space_group": "Pmmm", "property": "magnetic ground state among collinear orders", "method": {"name": "r²SCAN", "program": "dft", "known_error": "On metals of V to Ni other than oxides and halides in our tests, it told rightly whether a magnet has a net moment or is an antiferromagnet in 82 of 96, made strong magnets' net moments 14% too large on average, and gave moments to 13 of 22 that have no magnetic order. Its competing phases and elements may have used any of our builds. Put on one zero, their energies agreed within 0.13 meV per atom in nine of ten, but about one magnetic run in fifty ended in another state."}, "notes": ["The moments are spins alone, and a site's is that within a sphere whose radius is about 0.4 of its atom's shortest bond.", "The values with spin–orbit coupling rest on a further run, with no atom moved and the spins started along c. All the others leave it out.", "r²SCAN puts the magnetic metals Cr, Fe and Co too low in energy beside many of their compounds, so one that has been made can seem unstable, most of all where that element is among its competing phases.", "Plain r²SCAN's moments in the antiferromagnetic metals that we tested were about right where the measured ones are large, but 1 to 2 μB too high where those are about 2 μB or less. Plain r²SCAN also gives moments, small or large, to many metals that have no magnetic order."], "caution": "Some of these results are doubtful; see the notes after them.", "values": {"magnetic_order": "antiferromagnetic", "kind_of_order_is_decided_in_this_method": true, "net_moment_μB_per_formula_unit": 0.0, "site_moments_μB": {"Fe": [3.28, -3.28], "Co": [2.15, -2.15]}, "with_spin_orbit": {"sizes_of_spin_moments_μB": {"Fe": 3.27, "Co": 2.14}}, "without_it_on_the_same_k_points": {"sizes_of_spin_moments_μB": {"Fe": 3.28, "Co": 2.16}}, "list_of_orders": [{"order": "the ground state's order (spins opposed in half of the Co–Fe pairs at 2.74 Å, none of the Fe–Fe pairs at 3.50 Å, none of the Co–Co pairs at 3.50 Å and all at 3.88 Å)", "energy_meV_per_magnetic_atom": -59}, {"order": "spins opposed in half of the Co–Fe pairs at 2.74 Å, none of the Fe–Fe pairs at 3.50 Å, all of the Co–Co pairs at 3.50 Å and none at 3.88 Å", "energy_meV_per_magnetic_atom": -48}, {"order": "spins opposed in half of the Co–Fe pairs at 2.74 Å, none of the Fe–Fe pairs at 3.50 Å, none of the Co–Co pairs at 3.50 Å and half at 3.88 Å", "energy_meV_per_magnetic_atom": -24}, {"order": "parallel spins", "energy_meV_per_magnetic_atom": 0}, {"order": "spins opposed in all of the Co–Fe pairs at 2.74 Å, all of the Fe–Fe pairs at 3.50 Å, all of the Co–Co pairs at 3.50 Å and none at 3.88 Å", "energy_meV_per_magnetic_atom": 5.1}, {"order": "Co opposed to Fe (spins opposed in all of the Co–Fe pairs at 2.74 Å, none of the Fe–Fe pairs at 3.50 Å, none of the Co–Co pairs at 3.50 Å and none at 3.88 Å)", "energy_meV_per_magnetic_atom": 107}]}, "structure": {"cell": {"a": 3.422, "b": 3.898, "c": 3.901}, "sites": [["Fe", "1a", 0, 0, 0], ["Co", "1g", 0, 0.5, 0.5], ["Rh", "1d", 0.5, 0, 0.5], ["Ir", "1f", 0.5, 0.5, 0]], "relaxed_in": "r²SCAN", "starting_structure": "a calculated one from the Alexandria database"}, "ground_state": {"method": "r²SCAN", "program": "dft", "energy_above_hull_meV_per_atom": 67}, "notes_on_the_results": {"notes": ["By their coarse meshes of k-points, the list's energies can be several meV off.", "Spins are opposed in half of the Co–Fe pairs at 2.76 Å and in none of the Co–Co pairs at 3.42 Å. The spins form alternating (011) layers, 2.8 Å apart.", "This is the lowest state found from 16 collinear starts. The list's distances and energies, per Fe or Co atom, are from rougher runs with fewer k-points, on the structure to which parallel spins first relaxed. With the two compared states relaxed and with the full k-points, this state lies 65 meV per Fe or Co atom below parallel spins. The list leaves out further states, from −15.4 up.", "In its magnetic order, a distortion strains the crystal by up to 0.5%, which is averaged out in the structure that is given."]}}